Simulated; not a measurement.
{"material": "amorphous Hf₇₄Si₁₈Al₈ oxide", "family": "amorphous high-κ oxides", "design": {"base": "Hf", "second": "Al", "second_percent": 8, "third": "Si", "third_percent": 18, "fourth": null, "fourth_percent": 0, "nitrogen": 0}, "nominal_atomic_percent": {"Al": 2.7, "Hf": 25.0, "O": 66.22, "Si": 6.08}, "method": "One cell of this glass, which learned potentials quenched from the melt and DFT then relaxed. One cell's values scatter about the glass's. Springs kept the hot anions from pairing. So fast a quench leaves more disorder than a real glass has, and the composition may really crystallise or unmix. VASP then calculated the cells in r²SCAN+rVV10 at one k-point, without spin. A cell counts as relaxed if no force is over 0.15 eV/Å. A learned potential proposes how the ions follow a strain or a field, and directions in which it slides are pinned. That can leave one cell's modulus a fifth too high. The moduli are Voigt's averages, an upper bound. Neighbours are counted within 1.32 times the cation's usual distance to its three nearest anions, and their means are over the cations. The mean bond length averages each kind of bond's median. The formation energy is from the elements' crystals and molecules, whose runs had their own cutoff and k-meshes, with no correction. The electrons' responses are plain r²SCAN's. The spectrum is of independent electrons on a finer mesh, with the empty bands raised by HSE06's shift. Tauc's line is fitted where α is 30,000 to 200,000 per cm, and no gap is given where it ends well below the cells' lowest transitions. The index is at 633 nm, from ε∞ in a finite field, with that spectrum's dispersion.", "check_against_measurements": {"summary": "Against measurements on dense films and bulk glasses of oxides and oxynitrides, this method's mean error, and its root-mean-square error in a change, were: density 1% low and 5% (45 cases); Young's modulus 18% low and 21% (29 cases); index 1% high and 3% (34 cases); dielectric constant κ 3% low and 37% (76 cases); Tauc gap 13% low and 23% (31 cases, and 1 with no value). Over amorphous materials of all sorts, they were 1% high and 2% for 50 bond lengths, and 1% high and 13% for 53 coordination numbers. No formation energy or thermal conductivity was compared.", "properties": {"density": {"bar": "met", "least_change_taken_as_resolved": "12%"}, "Young's modulus": {"bar": "missed, with an error in a change of 21% (23% among films), against a bar of 11% and 64% for predicting no change", "least_change_taken_as_resolved": "26%"}, "refractive index": {"bar": "missed, with an error in a change of 4.1% among films, against a bar of 3.5% and 19% for predicting no change", "least_change_taken_as_resolved": "7%"}, "dielectric constant κ": {"bar": "missed, with an error in a change of 37% (45% among films), against a bar of 15% and 90% for predicting no change", "least_change_taken_as_resolved": "57%"}, "Tauc gap": {"bar": "missed, with an error in a change of 23%, against a bar of 9% and 39% for predicting no change", "least_change_taken_as_resolved": "26%"}, "mean bond length": {"bar": "missed, with an error in a change of 2.7% among films, against a bar of 2% and 22% for predicting no change", "least_change_taken_as_resolved": "4%"}, "mean coordination number": {"bar": "missed, with an error in a change of 13% (15% among films), against a bar of 10% and 69% for predicting no change", "least_change_taken_as_resolved": "17%"}}}, "atoms_in_the_cell": {"Al": 2, "Hf": 25, "O": 65, "Si": 6}, "density_g_per_cm3": 7.205, "youngs_modulus_gpa": 99.947, "mean_coordination": 5.636, "mean_bond_length_angstrom": 2.017, "formation_energy_ev_per_atom": -3.509, "bulk_modulus_gpa": 86.289, "shear_modulus_gpa": 38.237, "failures": [], "structure_from_the_learned_potential": {"cubic_cell_side_angstrom": 11.022, "positions_angstrom": {"Al": [[1.157, 3.408, 4.814], [2.521, 0.791, 9.653]], "Hf": [[4.95, 8.807, 5.041], [1.723, 3.196, 1.639], [4.264, 5.172, 0.559], [9.362, 8.556, 1.619], [0.731, 5.731, 6.621], [3.528, 8.56, 1.804], [0.044, 9.18, 9.914], [2.681, 9.407, 7.121], [8.396, 7.403, 6.152], [5.294, 0.839, 7.325], [7.921, 0.261, 5.284], [6.961, 6.1, 3.112], [0.057, 5.491, 0.136], [4.429, 1.327, 0.894], [7.759, 0.953, 0.949], [3.077, 3.682, 7.906], [7.77, 9.454, 9.183], [10.159, 5.843, 3.237], [7.748, 4.098, 0.597], [1.33, 10.927, 1.502], [8.47, 1.49, 8.339], [8.79, 4.994, 8.354], [2.447, 6.989, 9.469], [5.612, 5.803, 6.039], [0.968, 8.907, 4.361]], "O": [[1.729, 8.832, 2.451], [4.389, 3.773, 9.716], [9.005, 1.047, 3.801], [1.123, 7.352, 5.642], [9.512, 0.7, 6.649], [7.275, 10.894, 7.691], [6.415, 1.37, 5.771], [6.583, 7.492, 5.097], [6.066, 8.994, 10.111], [6.99, 4.509, 9.569], [4.208, 7.181, 5.908], [10.981, 4.385, 8.534], [10.782, 9.757, 0.92], [9.07, 8.628, 10.524], [8.872, 2.532, 0.989], [4.629, 6.57, 10.027], [0.288, 10.686, 3.549], [2.258, 5.417, 10.827], [0.416, 3.451, 10.916], [5.126, 8.882, 2.96], [3.778, 3.354, 1.333], [1.388, 8.484, 8.438], [0.528, 4.871, 2.012], [9.905, 6.379, 7.201], [8.211, 10.233, 2.01], [6.317, 2.375, 0.697], [0.126, 4.91, 4.791], [3.347, 10.729, 1.772], [0.671, 9.994, 6.262], [2.347, 5.741, 7.958], [5.985, 10.963, 1.698], [1.808, 2.419, 8.972], [7.335, 8.053, 2.29], [10.381, 7.921, 3.421], [0.3, 1.634, 2.189], [0.617, 7.298, 10.406], [3.933, 2.199, 7.044], [6.359, 2.225, 8.548], [3.93, 8.282, 8.41], [2.275, 1.535, 0.515], [5.773, 5.053, 4.267], [8.041, 0.382, 10.118], [4.272, 0.816, 10.065], [9.16, 9.388, 5.805], [5.104, 4.468, 7.509], [9.913, 9.86, 8.356], [1.373, 10.629, 10.373], [2.907, 9.313, 4.951], [2.206, 3.187, 3.495], [1.845, 3.936, 6.334], [6.785, 10.018, 4.218], [8.611, 3.282, 7.562], [3.812, 6.599, 1.845], [0.126, 2.043, 4.859], [3.483, 8.609, 10.826], [9.905, 6.665, 1.314], [10.256, 1.807, 9.189], [2.794, 0.018, 8.057], [9.203, 5.022, 10.41], [6.192, 5.282, 1.307], [7.622, 8.124, 7.816], [4.794, 10.034, 6.578], [7.414, 5.735, 6.976], [8.589, 6.226, 4.441], [8.45, 4.883, 2.388]], "Si": [[5.77, 3.727, 8.85], [0.289, 2.989, 9.369], [10.635, 1.163, 3.649], [6.664, 9.649, 2.585], [10.194, 10.229, 6.79], [4.738, 8.2, 9.816]]}}, "structure_relaxed_by_dft": {"cubic_cell_side_angstrom": 10.968, "positions_angstrom": {"Al": [[1.271, 3.558, 4.68], [2.448, 0.735, 9.546]], "Hf": [[4.964, 8.908, 4.959], [1.765, 3.226, 1.446], [4.254, 5.112, 0.675], [9.35, 8.502, 1.653], [0.743, 5.749, 6.637], [3.477, 8.519, 1.875], [0.03, 9.068, 9.878], [2.721, 9.078, 7.002], [8.309, 7.407, 6.098], [4.956, 0.606, 7.826], [8.1, 0.323, 5.053], [6.858, 6.09, 3.13], [10.937, 5.411, 0.163], [4.491, 1.301, 0.806], [7.868, 0.973, 0.928], [3.034, 3.589, 7.826], [7.718, 9.365, 9.258], [10.024, 5.733, 3.226], [7.699, 4.088, 0.565], [1.349, 10.868, 1.426], [8.157, 1.484, 8.074], [8.672, 5.01, 8.257], [2.441, 6.882, 9.562], [5.462, 5.889, 6.062], [0.944, 8.895, 4.334]], "O": [[1.627, 8.847, 2.363], [4.268, 3.746, 9.678], [9.074, 1.3, 3.596], [1.286, 7.45, 5.8], [9.482, 0.61, 6.595], [6.843, 10.752, 8.08], [7.005, 1.365, 6.148], [6.488, 7.507, 5.034], [6.096, 8.777, 10.279], [6.878, 4.568, 9.515], [4.128, 7.388, 6.041], [10.864, 4.331, 8.303], [10.675, 9.788, 0.896], [9.07, 8.479, 10.533], [8.919, 2.593, 0.9], [4.56, 6.449, 10.077], [0.286, 10.692, 3.552], [2.212, 5.26, 0.046], [0.391, 3.41, 10.694], [5.151, 8.881, 2.876], [3.884, 3.227, 1.328], [1.427, 8.333, 8.46], [0.317, 4.661, 1.987], [9.821, 6.396, 7.103], [8.241, 10.216, 2.082], [6.362, 2.36, 0.629], [0.174, 5.002, 4.788], [3.379, 10.688, 1.709], [0.744, 9.944, 6.257], [2.28, 5.64, 8.071], [6.031, 10.937, 1.609], [1.687, 2.286, 8.77], [7.348, 8.038, 2.308], [10.381, 7.812, 3.443], [0.445, 1.663, 2.104], [0.636, 7.218, 10.479], [3.959, 2.104, 7.053], [6.218, 2.24, 8.592], [3.984, 8.186, 8.466], [2.339, 1.519, 0.355], [5.614, 5.117, 4.293], [8.151, 0.326, 10.095], [4.287, 0.748, 9.863], [9.201, 9.314, 5.679], [5.0, 4.481, 7.469], [9.871, 9.689, 8.297], [1.371, 10.51, 10.298], [2.926, 9.238, 4.716], [2.253, 3.407, 3.305], [2.004, 4.062, 6.186], [6.71, 10.098, 4.18], [8.407, 3.341, 7.459], [3.791, 6.562, 1.953], [0.292, 2.145, 4.773], [3.462, 8.516, 10.854], [9.773, 6.582, 1.348], [10.002, 1.83, 8.969], [2.886, 10.786, 8.045], [9.128, 5.016, 10.296], [6.161, 5.293, 1.315], [7.581, 8.16, 7.761], [4.704, 10.059, 6.49], [7.268, 5.8, 6.937], [8.482, 6.177, 4.434], [8.313, 4.793, 2.426]], "Si": [[5.665, 3.752, 8.822], [0.166, 2.922, 9.157], [10.709, 1.28, 3.567], [6.668, 9.642, 2.547], [10.191, 10.118, 6.761], [4.744, 8.076, 9.884]]}}, "run_times": ["melt and quench on the learned potential PET-MAD-S 1.6 (with VASP's single points, to correct its pressure), 6 runs (98 to 103 atoms): 6,928 to 7,610 s each on 4 vCPUs (AMD EPYC).", "r²SCAN+rVV10 relaxation in VASP, 6 runs (98 to 103 atoms): 454 to 2,482 s each on 16 vCPUs (AMD EPYC, Intel Xeon).", "r²SCAN response to a field in VASP, 4 runs (98 to 103 atoms): 1,617 to 3,099 s each on 16 vCPUs (AMD EPYC).", "r²SCAN+rVV10 force constants in VASP, 4 runs (98 to 103 atoms): 480 to 973 s each on 16 vCPUs (AMD EPYC, Intel Xeon).", "r²SCAN+rVV10 elastic constants in VASP, 6 runs (98 to 103 atoms): 781 to 1,352 s each on 16 vCPUs (AMD EPYC, Intel Xeon).", "HSE06 levels in VASP, 4 runs (98 to 103 atoms): 159 to 399 s each on 16 vCPUs (AMD EPYC, Intel Xeon).", "r²SCAN optical spectrum in VASP, 4 runs (98 to 103 atoms): 431 to 755 s each on 16 vCPUs (AMD EPYC, Intel Xeon)."]}